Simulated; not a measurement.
{"formula": "NbMoRhIr", "space_group": "Pmmm", "property": "Mössbauer parameters", "of": {"nucleus": "193Ir"}, "method": {"name": "r²SCAN", "program": "dft", "known_error": "These runs use's own PAW data, which differ from the ground state's."}, "notes": ["Spin–orbit coupling is left out, which can move the gradients at and beside Ir. In our tests it moved some heavy elements' by next to nothing, and Bi's in Bi₂Se₃ by over half."], "values": {"sites": {"Ir": {"isomer_shift_mm_per_s": 1.33, "quadrupole_splitting_mm_per_s": -0.36, "Vzz_1e21_V_per_m2": -2.25, "asymmetry": 0.52, "Vzz_axis": "along b"}}}, "structure": {"cell": {"a": 3.892, "b": 3.932, "c": 3.959}, "sites": [["Nb", "1a", 0, 0, 0], ["Mo", "1g", 0, 0.5, 0.5], ["Rh", "1f", 0.5, 0.5, 0], ["Ir", "1d", 0.5, 0, 0.5]], "relaxed_in": "r²SCAN", "starting_structure": "a calculated one from the Alexandria database"}, "ground_state": {"method": "r²SCAN", "program": "dft", "energy_above_hull_meV_per_atom": 52, "magnetic_order": "none"}, "notes_on_the_results": {"notes": ["The parameters are for atoms at rest. Velocities are for the γ ray of 73 keV. The splitting has the sign of eQVzz, for the ground level's tabulated quadrupole moment Q of +751 mb (Stone, IAEA, INDC(NDS)-0833, 2021).", "At Ir, a coarser mesh of k-points changes the quadrupole splitting by 0.03 mm/s.", "By Löwdin's projections in the DFT code, Ir's d orbitals hold 7.88 electrons, and dxy + dx²−y² − (dxz + dyz)/2 − dz² is +0.01, with z along the axis of Vzz. These counts move charge from anions to cations, so they compare only between sites with like neighbours, and to about 0.03 electron. A positive imbalance makes Vzz more positive, but uneven p orbitals, which aren't counted, often outweigh it.", "The isomer shift is against Ir metal, from the density at the nucleus by a straight line that is fitted to the measured shifts of 7 sites. So few sites make the known error itself unsure, and five of them are complex ions, which we calculated in salts of our own choice."]}, "run_times": {"this_property": ["r²SCAN single point with electric field gradients (4 atoms, 16,000 k-points): 5.2 min on 4 vCPUs (Intel Xeon).", "r²SCAN single point with electric field gradients on a coarser k-mesh as a check (4 atoms, 6,300 k-points): 2.4 min on 4 vCPUs (Intel Xeon).", "r²SCAN single point (4 atoms, 3,456 k-points): 41 s on 4 vCPUs (AMD EPYC).", "Together these used 33 vCPU-minutes."]}}